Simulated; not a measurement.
{"formula": "FeH3C4PO4", "space_group": "Cc", "property": "Mössbauer parameters", "of": {"nucleus": "57Fe"}, "method": {"name": "r²SCAN+rVV10", "program": "dft", "known_error": "In our tests its isomer shifts missed 37 measured ones by 0.07 mm/s on average, and its splittings were typically a quarter off, but far more in FeSi, FeP and FeSe and where d orbitals are nearly degenerate."}, "notes": ["The parameters are for atoms at rest. Velocities are for the γ ray of 14.41 keV. The splitting has the sign of eQVzz, for the excited level's tabulated quadrupole moment Q of +160 mb (Stone, IAEA, INDC(NDS)-0833, 2021).", "The isomer shift is against α-iron, at room temperature, from the density at the nucleus by a straight line that is fitted to the measured shifts of 37 sites.", "The remaining notes are on the crystal's structure and ground state.", "In a crystal of molecules, the gap in r²SCAN+rVV10 was typically 35 to 45% narrower than by G₀W₀ in our tests."], "values": {"sites": {"Fe": {"isomer_shift_mm_per_s": -0.32, "quadrupole_splitting_mm_per_s": 2.15, "Vzz_1e21_V_per_m2": 12.9, "asymmetry": 0.08, "Vzz_axis": "towards a neighbouring C"}}}, "structure": {"cell": {"a": 11.562, "b": 6.78, "c": 9.061, "beta": 106.83}, "sites": [["Fe", "4a", 0, 0.1693, 0], ["H", "4a", 0.1412, 0.1979, 0.7535], ["H", "4a", 0.2504, 0.3089, 0.972], ["H", "4a", 0.2303, -0.0044, 0.9341], ["C", "4a", 0.0892, 0.298, 0.1635], ["C", "4a", 0.3756, 0.3326, 0.5754], ["C", "4a", 0.4219, 0.1897, 0.3376], ["C", "4a", 0.4955, 0.4092, 0.983], ["P", "4a", 0.1601, 0.1682, 0.9119], ["O", "4a", 0.1468, 0.3836, 0.2692], ["O", "4a", 0.2943, 0.3355, 0.6241], ["O", "4a", 0.3695, 0.0983, 0.2321], ["O", "4a", 0.4913, 0.2397, 0.9733]], "relaxed_in": "r²SCAN+rVV10", "starting_structure": "a measured one from the Crystallography Open Database"}, "ground_state": {"method": "r²SCAN+rVV10", "program": "dft", "energy_above_hull_meV_per_atom": 545, "magnetic_order": "none"}, "notes_on_the_results": {"notes": ["By Löwdin's projections, Fe's d orbitals hold 6.95 electrons, and dxy + dx²−y² − (dxz + dyz)/2 − dz² is +0.34, with z along the axis of Vzz. These counts move charge from anions to cations, so they compare only between sites with like neighbours, and to about 0.03 electron. A positive imbalance makes Vzz more positive, but uneven p orbitals, which aren't counted, often outweigh it.", "The remaining notes are on the crystal's structure and ground state.", "Its volume ends 7% smaller than in the measured structure from which it began. The calculation leaves out thermal and zero-point expansion."]}, "run_times": {"this_property": ["r²SCAN+rVV10 single point with electric field gradients (26 atoms, 128 k-points): 43 s on 16 vCPUs (Intel Xeon).", "r²SCAN+rVV10 single point (26 atoms, 128 k-points): 32 s on 16 vCPUs (AMD EPYC).", "Together these used 20 vCPU-minutes."]}}